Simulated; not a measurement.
{"formula": "CoNi5Pt2", "space_group": "C2/m", "property": "relaxed structure and formation energy", "method": {"name": "r²SCAN", "program": "dft", "known_error": "On magnetic metals in our tests, it missed measured formation enthalpies by 0.08 eV per atom and volumes by 2% on average. Its competing phases and elements may have used any of our builds. Put on one zero, their energies agreed within 0.13 meV per atom in nine of ten, but about one magnetic run in fifty ended in another state."}, "notes": ["A learned potential took the relaxation's first steps, and DFT finished it. No distortion of lower symmetry was looked for, except any that an order of spins or orbitals brings, so the crystal may be unstable against one.", "The values with spin–orbit coupling rest on a further run, with no atom moved and the spins started along c. All the others leave it out.", "The hull is built from a list of measured and predicted phases of these elements, in the same method. Most of those were relaxed by a learned potential and then loosely by DFT, which in a few left the potential's cell as it was.", "In our tests the cohesive energies of 22 transition metals missed by 0.4 eV per atom on average, and a compound carries its elements' errors in proportion.", "The states at the Fermi level are averaged over about 0.1 eV.", "A label such as Ni1 counts that element's sites, in the structure's order.", "The formation energy is relative to ferromagnetic fcc Co (lower in r²SCAN than its usual form), ferromagnetic fcc Ni and fcc Pt.", "Our list of phases has no other structure of this formula, so none was compared.", "r²SCAN puts the magnetic metals Cr, Fe and Co too low in energy beside many of their compounds, so one that has been made can seem unstable, most of all where that element is among its competing phases. In our tests, the formation energies of CoSb, Co₂P, Zr₂Co, HfCo₂, FeGe, FeSi and Cr₃Si lay about 0.1 to 0.2 eV per atom above measured ones, but those of Pt's alloys with Cr or Fe (CrPt₃, FePt, FePt₃ and Fe₃Pt) lay about as far below.", "r²SCAN can give a metal moments that are too large, or that the real one lacks, and can choose the wrong order."], "values": {"formation_energy_eV_per_atom": -0.072, "energy_above_hull_meV_per_atom": 25, "cohesive_energy_eV_per_atom": 4.99, "band_gap_eV": 0.0, "states_at_fermi_level_per_eV_per_atom": 1.0, "unenhanced_sommerfeld_coefficient_mJ_per_K2_per_mol_of_atoms": 2.37, "density_g_per_cm3": 12.92, "volume_Å3_per_atom": 11.93, "magnetic_order": "ferromagnetic", "kind_of_order_is_decided_in_this_method": true, "net_moment_μB_per_formula_unit": 6.64, "formation_energy_with_spin_orbit_eV_per_atom": -0.07, "band_gap_with_spin_orbit_eV": 0.0, "states_at_fermi_level_with_spin_orbit_per_eV_per_atom": 1.02, "dimensions_of_bonding": 3, "is_polar": false, "nearest_neighbours_Å": {"Ni–Ni": 2.45, "Ni–Pt": 2.52, "Co–Ni": 2.53}, "neighbours": {"Co": "7 Ni at 2.53 to 2.62 Å and 5 Pt (1 at 2.55 and 4 at 2.60 Å) [cuboctahedron]", "Ni1 and Ni2": "8 Ni at 2.50 to 2.63 Å, 3 Pt at 2.54 to 2.57 Å and 1 Co at 2.57 to 2.61 Å [cuboctahedron]", "Ni3": "9 Ni at 2.46 to 2.63 Å and 3 Pt (1 at 2.52 and 2 at 2.56 Å) [cuboctahedron]", "Ni4": "3 Co (2 at 2.53 and 1 at 2.62 Å), 5 Pt (1 at 2.55, 2 at 2.59 and 2 at 2.61 Å) and 4 Ni (2 at 2.57, 1 at 2.59 and 1 at 2.63 Å) [cuboctahedron]", "Ni5": "7 Ni at 2.45 to 2.63 Å, 3 Pt at 2.57 Å and 2 Co at 2.58 Å [cuboctahedron]", "Pt1": "8 Ni at 2.54 to 2.59 Å, 3 Co (1 at 2.55 and 2 at 2.60 Å) and 1 Pt at 2.68 Å [cuboctahedron]", "Pt2": "9 Ni at 2.52 to 2.61 Å, 2 Co at 2.60 Å and 1 Pt at 2.68 Å [cuboctahedron]"}, "shortest_distances_of_other_pairs_Å": {"Co–Co": 3.6}, "lowest_mixture_of_other_formulas": [{"formula": "Ni3Pt", "space_group": "Pm-3m", "share_of_atoms": 0.75, "formation_energy_eV_per_atom": -0.09, "structure_is_from": "the Materials Project"}, {"formula": "Co2NiPt", "space_group": "Cmcm", "share_of_atoms": 0.25, "formation_energy_eV_per_atom": -0.117, "structure_is_from": "our own calculations"}], "energy_above_that_mixture_meV_per_atom": 25}, "structure": {"cell": {"a": 8.129, "b": 3.602, "c": 13.137, "beta": 97.17}, "sites": [["Co", "4i", 0.0912, 0, 0.2182], ["Ni", "4i", 0.0299, 0, 0.4086], ["Ni", "4i", 0.1517, 0, 0.0311], ["Ni", "4i", 0.3504, 0, 0.4702], ["Ni", "4i", 0.4097, 0, 0.2811], ["Ni", "4i", 0.4703, 0, 0.089], ["Pt", "4i", 0.2173, 0, 0.8471], ["Pt", "4i", 0.2826, 0, 0.6519]], "relaxed_in": "r²SCAN", "before_relaxation": {"source": "a calculated one from the Alexandria database", "space_group": "C2/m", "cell": {"a": 8.195, "b": 3.638, "c": 13.246, "beta": 97.3}, "sites": [["Co", "4i", 0.0902, 0, 0.2177], ["Ni", "4i", 0.0291, 0, 0.4083], ["Ni", "4i", 0.1517, 0, 0.0313], ["Ni", "4i", 0.3491, 0, 0.4696], ["Ni", "4i", 0.4084, 0, 0.2806], ["Ni", "4i", 0.4699, 0, 0.09], ["Pt", "4i", 0.2182, 0, 0.847], ["Pt", "4i", 0.2838, 0, 0.6525]]}}, "run_times": {"relaxation_and_ground_state": ["The learned potential PET-OMat, first guess at the structure, which DFT may not use (16 atoms): 10 s on 4 vCPUs (AMD EPYC).", "r²SCAN single point (16 atoms, 54 k-points, spin-polarised): 23 s on 4 vCPUs (AMD EPYC).", "r²SCAN single point, 47 runs: from 12 s (16 atoms, 288 k-points, light settings) to 1.9 min (32 atoms, 144 k-points, spin-polarised, light settings) on 16 vCPUs, summing to 35 min.", "r²SCAN relaxation, 3 runs (spin-polarised): from 30 s (16 atoms, 200 k-points, 4 steps) to 2.8 min (32 atoms, 120 k-points, 6 steps) on 16 vCPUs (AMD EPYC), summing to 4.2 min.", "r²SCAN single point, with its SCF unconverged, 4 runs (16 atoms, 288 k-points, spin-polarised, light settings): 5.5 to 7.5 min each on 16 vCPUs, summing to 24 min.", "r²SCAN single point, 4 runs (16 atoms, 288 k-points, spin-polarised, light settings): 4.3 to 5.9 min each on 32 vCPUs, summing to 20 min.", "r²SCAN single point, 2 runs (16 atoms, 288 k-points, spin-polarised, light settings): 2.5 to 2.8 min each on 16 vCPUs (AMD EPYC).", "r²SCAN single point with band energies, 2 runs (16 atoms, 480 k-points, spin-polarised): 68 s (bands at 167 k-points) and 68 s (bands at 166 k-points) on 16 vCPUs (AMD EPYC).", "r²SCAN single point with density of states (16 atoms, 120 k-points, 960-point k-mesh for the density of states, spin-polarised): 46 s on 16 vCPUs (AMD EPYC).", "r²SCAN+SOC single point with density of states (16 atoms, 120 k-points, 960-point k-mesh for the density of states): 2.9 min on 16 vCPUs (Intel Xeon).", "Together these used 31 vCPU-hours."]}}